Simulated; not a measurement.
{"formula": "Lu2Pd2O7", "space_group": "Fd-3m", "property": "band gap", "method": {"name": "HSE06, without phonons or spin–orbit coupling, but for the values that name the coupling", "program": "dft", "known_error": "We have no test on such crystals, and in our tests on nine compounds of Pd, Pt or Ir without moments, none an oxide, fluoride or chloride, HSE06 missed the measured gap by 0.3 eV on average, either way."}, "notes": ["If this gap lies between the filled and the empty d levels of Pd, excitations within that shell can absorb light far below it."], "values": {"band_gap_eV": 2.81, "gap_type": "indirect", "valence_top_at": "X", "conduction_bottom_at": "Γ", "least_direct_gap_eV": 3.01, "least_direct_gap_at": "Γ", "band_gap_with_spin_orbit_eV": 2.79}, "structure": {"origin_choice": 2, "cell": {"a": 10.034}, "sites": [["Lu", "16c", 0, 0, 0], ["Pd", "16d", 0.5, 0.5, 0.5], ["O", "8a", 0.125, 0.125, 0.125], ["O", "48f", 0.409, 0.125, 0.125]], "relaxed_in": "r²SCAN", "starting_structure": "a guess, made by putting other elements into another crystal's structure, and relaxing or resizing it with learned potentials"}, "ground_state": {"method": "r²SCAN", "program": "dft", "energy_above_hull_meV_per_atom": 0, "band_gap_eV": 1.45, "magnetic_order": "none"}, "notes_on_the_results": {"notes": ["The gap with spin–orbit coupling is HSE06's, less the 0.02 eV that the coupling takes from the gap in r²SCAN on this structure."]}, "run_times": {"this_property": ["HSE06 single point with band energies (22 atoms, 4×4×4 k-mesh, bands at 1 k-point): 50 s on 16 vCPUs (Intel Xeon).", "r²SCAN+SOC single point with band energies (22 atoms, 4×4×4 k-mesh, with a search for the band edges over many further k-points): 15 s on 16 vCPUs (Intel Xeon).", "Together these used 17 vCPU-minutes.", "Of these, the runs added for a study of the band edges with spin–orbit coupling (methods run: r²SCAN+SOC) used 4.0 vCPU-minutes.", "A calculation may also rest on runs that weren't added for it."]}}